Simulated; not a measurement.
{"formula": "CdGe0.75Si0.25P2", "space_group": "I-42d", "property": "random alloy", "of": {"alloy": "CdGe1-xSixP2", "x": 0.25}, "method": {"name": "r²SCAN on a special quasirandom cell of 128 atoms, at 0 K and without the entropy of mixing; the gap is HSE06's without spin–orbit coupling, self-consistent on one k-point, plus what a dense mesh adds in the end members, and with degenerate band edges averaged", "program": "The DFT code, and icet 4.0 for the arrangement", "known_error": "In our tests on 14 alloys of tetrahedral semiconductors, the gap (with spin–orbit coupling, where that was calculated) was on average 0.2 eV narrower than the measured one (mostly at low temperature); outside the nitrides the bowing was on average 0.1 eV off, and usually too small; and six alloys' interaction parameters lay on average 0.03 eV from those fitted to phase diagrams, usually above."}, "notes": ["The distances are means over each shared site's 4 nearest atoms.", "The formation energy is relative to hcp Cd, diamond Ge, diamond Si and black P (measured enthalpies usually start from red P or else from white P, which lies higher).", "Coordinates of k are in the reciprocal axes of the conventional cell."], "structure": {"cell": {"a": 5.744, "c": 10.741}, "sites": [["Cd", "4a", 0, 0, 0], [{"Ge": 0.75, "Si": 0.25}, "4b", 0, 0, 0.5], ["P", "8d", 0.2866, 0.25, 0.125]], "relaxed_in": "r²SCAN", "starting_structure": "one between the relaxed CdGeP2 and CdSiP2, both begun in the structure of CdGeP2, which is a measured one from the Crystallography Open Database"}, "values": {"band_gap_eV": 1.91, "band_gap_with_spin_orbit_eV": 1.91, "gap_type": "direct", "valence_top_at": "Γ", "conduction_bottom_at": "Γ", "gaps_to_the_conduction_edge_at_other_points_eV": {"zone-boundary point k = (0.5, 0.5, 0)": 2.09}, "bowing_at_this_x_eV": 0.31, "end_members_gaps_in_this_structure_eV": {"CdGeP2": 1.67, "CdSiP2": 2.01}, "mixing_energy_meV_per_atom": 0.9, "interaction_parameter_eV_per_shared_site": 0.019, "formation_energy_eV_per_atom": -0.2, "density_g_per_cm3": 4.42, "volume_Å3_per_atom": 22.15, "volume_above_vegards_law_percent": 0.0, "mean_nearest_neighbour_distances_Å": {"Ge–P": 2.33, "Si–P": 2.26}}, "ground_state": {"method": "r²SCAN", "program": "dft", "energy_above_hull_meV_per_atom": 1}, "notes_on_the_results": {"notes": ["Two conduction states at Γ cross in this series. One is zinc blende's s-like state, which is the lower of the two in CdGeP2. The cations' order folds the other to Γ from zinc blende's zone boundary, and it's the lower in CdSiP2, whose least gap needn't be at Γ. This cell's edge is the s-like one, by an unfolding of its semilocal levels onto zinc blende, with the shift that HSE06 gives them in the end members. The bowing is taken between the end members' HSE06 gaps to that same state, which are 1.67 eV in CdGeP2 and 2.86 in CdSiP2.", "The structure is the supercell's average, in CdGeP2's symmetry, and the atoms lie up to 0.09 Å from its sites. A learned potential took the relaxation's first steps, and DFT finished it."]}, "run_times": {"this_property": ["r²SCAN single point, 3 runs (8 atoms): from 6 s (75 k-points, spin-polarised) to 13 s (128 k-points) on 4 vCPUs (AMD EPYC), summing to 25 s.", "r²SCAN relaxation (8 atoms, 75 k-points, 4 steps): 6 s on 4 vCPUs (AMD EPYC).", "r²SCAN single point with band energies, 2 runs (8 atoms, 75 k-points): 4 s (bands at 3 k-points) and 6 s (bands at 38 k-points) on 4 vCPUs (AMD EPYC).", "The learned potential PET-MAD, first guess at the structure, which DFT may not use (8 atoms): 18 s on 4 vCPUs (AMD EPYC).", "r²SCAN single point, 3 runs (8 atoms): from 7 s (75 k-points, spin-polarised) to 9 s (245 k-points) on 4 vCPUs (AMD EPYC), summing to 24 s.", "r²SCAN relaxation (8 atoms, 75 k-points, 4 steps): 8 s on 4 vCPUs (AMD EPYC).", "r²SCAN relaxation (128 atoms, 2×2×2 k-mesh, 4 steps): 2.2 min on 16 vCPUs (AMD EPYC).", "r²SCAN single point with band energies, 4 runs (8 atoms): from 4 s (16 k-points, bands at 4 k-points) to 9 s (75 k-points, bands at 38 k-points) on 4 vCPUs (AMD EPYC), summing to 25 s.", "r²SCAN single point with band energies (128 atoms, 1 k-point, bands at 2 k-points): 42 s on 16 vCPUs (AMD EPYC).", "The learned potential PET-MAD, relaxations of the shaken end members, with the choice of their supercell (128 atoms): 70 s on 4 vCPUs (Intel Xeon).", "HSE06 single point with band energies, 4 runs (8 atoms, bands at 4 k-points): from 17 s (75 k-points) to 19 s (16 k-points) on 16 vCPUs (AMD EPYC), summing to 72 s.", "icet and the learned potential PET-MAD, search for a special quasirandom structure, and its relaxation to start DFT from (128 atoms): 68 s on 4 vCPUs (Intel Xeon).", "r²SCAN+SOC single point with band energies, 2 runs (8 atoms, 16 k-points, bands at 4 k-points): 9 to 13 s each on 4 vCPUs (AMD EPYC).", "HSE06 single point with unfolded bands (128 atoms, 1 k-point, bands at 2 k-points): 35 min on 32 vCPUs (AMD EPYC).", "HSE06 single point with unfolded bands, 2 runs (8 atoms, 16 k-points, bands at 2 k-points): 1.9 to 2.0 min each on 16 vCPUs (Intel Xeon).", "r²SCAN single point with unfolded bands, 3 runs (bands at 2 k-points): from 7 s (8 atoms, 16 k-points) to 8.2 min (128 atoms, 1 k-point) on 16 vCPUs (Intel Xeon), summing to 8.4 min.", "Together these used 23 vCPU-hours.", "Its runs, timed or not, include those on its pure end members."]}}